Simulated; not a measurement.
{"formula": "KLuTe2", "space_group": "P6_3/mmc", "property": "relaxed structure and formation energy", "method": {"name": "r²SCAN+rVV10", "program": "dft"}, "notes": ["A learned potential took the relaxation's first steps, and DFT finished it. No distortion of lower symmetry was looked for, except any that an order of spins or orbitals brings, so the crystal may be unstable against one.", "The values with spin–orbit coupling rest on a further run, with no atom moved. All the others leave it out.", "The hull is built from a list of measured and predicted phases of these elements, in the same method. Most of those were relaxed by a learned potential and then loosely by DFT, which in a few left the potential's cell as it was.", "The formation energy is relative to bcc K, hcp Lu (ferromagnetic in r²SCAN+rVV10, unlike the real metal; the moments lower that metal by about 25 meV per Lu atom) and trigonal Te.", "The gap in r²SCAN+rVV10 is typically 20 to 30% too narrow, by our tests.", "With spin–orbit coupling a gap in r²SCAN+rVV10 is usually too narrow, so it needn't be nearer the real one than the gap without."], "structure": {"cell": {"a": 4.374, "c": 16.318}, "sites": [["K", "2c", "1/3", "2/3", 0.25], ["Lu", "2a", 0, 0, 0], ["Te", "4f", "1/3", "2/3", 0.6033]], "relaxed_in": "r²SCAN+rVV10", "before_relaxation": {"source": "a calculated one from the Alexandria database", "space_group": "P6_3/mmc", "cell": {"a": 4.421, "c": 16.552}, "sites": [["K", "2c", "1/3", "2/3", 0.25], ["Lu", "2a", 0, 0, 0], ["Te", "4f", "1/3", "2/3", 0.602]]}}, "values": {"formation_energy_eV_per_atom": -1.566, "energy_above_hull_meV_per_atom": 8, "cohesive_energy_eV_per_atom": 4.2, "band_gap_eV": 1.62, "gap_is_direct": false, "least_direct_gap_eV": 2.53, "density_g_per_cm3": 5.76, "volume_Å3_per_atom": 33.8, "magnetic_order": "none", "formation_energy_with_spin_orbit_eV_per_atom": -1.557, "band_gap_with_spin_orbit_eV": 1.32, "least_direct_gap_with_spin_orbit_eV": 2.25, "dimensions_of_bonding": 3, "is_polar": false, "nearest_neighbours_Å": {"Lu–Te": 3.04, "K–Te": 3.48}, "neighbours": {"K": "6 Te at 3.48 Å [KTe₆ trigonal prism]", "Lu": "6 Te at 3.04 Å [LuTe₆ octahedron]", "Te": "3 Lu at 3.04 Å and 3 K at 3.48 Å"}, "lowest_mixture_of_other_formulas": [{"formula": "Lu2Te3", "space_group": "Fddd", "share_of_atoms": 0.625, "formation_energy_eV_per_atom": -1.55, "structure_is_from": "the Materials Project"}, {"formula": "K2Te", "space_group": "Fm-3m", "share_of_atoms": 0.375, "formation_energy_eV_per_atom": -1.205, "structure_is_from": "the Materials Project"}], "energy_above_that_mixture_meV_per_atom": -146}, "notes_on_the_results": {"notes": ["Through its 6 Te, Lu shares edges with 6 Lu. That count leaves out K.", "The crystal lies 8 meV per atom above another structure of this formula, one built by analogy with a form of KErTe₂, in space group R-3m. That structure has a formation energy of −1.574 eV per atom and 33.7 Å³ per atom, and is listed with 4 atoms in its primitive cell. On its own mesh of k-points, that structure's gap is 1.7 eV in r²SCAN+rVV10.", "No moments survive from a start with parallel spins.", "The band gap is indirect, from Γ to M. The least direct gap lies at a point near k = (0.27, 0, 0). Here k is in the reciprocal axes of the conventional cell."], "on_the_method": {"known_error": "On compounds with a large volume per atom in our tests, it missed measured formation enthalpies by 0.06 eV per atom and volumes by 1.7% on average. Its competing phases and elements may have used any of our builds. Put on one zero, their energies agreed within 0.13 meV per atom in nine of ten, but about one magnetic run in fifty ended in another state."}}, "run_times": {"relaxation_and_ground_state": ["The learned potential PET-MAD, first guess at the structure, which DFT may not use (8 atoms): 10 s on 4 vCPUs (AMD EPYC).", "r²SCAN+rVV10 single point, 3 runs (8 atoms): from 21 s (50 k-points) to 30 s (54 k-points, spin-polarised) on 4 vCPUs (Intel Xeon), summing to 75 s.", "r²SCAN+rVV10 relaxation (8 atoms, 54 k-points, 4 steps): 32 s on 4 vCPUs (Intel Xeon).", "r²SCAN+rVV10 single point with band energies, 2 runs (8 atoms, 54 k-points): 19 s (bands at 18 k-points) and 28 s (bands at 47 k-points) on 4 vCPUs (Intel Xeon).", "r²SCAN+rVV10+SOC single point with band energies, 2 runs (8 atoms, 50 k-points): 9 s (bands at 10 k-points) and 14 s (with a search for the band edges over many further k-points) on 16 vCPUs (Intel Xeon).", "Together these used 17 vCPU-minutes."]}}